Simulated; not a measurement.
{"formula": "HoPt2", "space_group": "Fd-3m", "property": "relaxed structure and ground state", "method": {"name": "B3LYP", "program": "our DFT code", "in_general": "The crystal is relaxed with density functional theory in our DFT code, a plane-wave PAW code, using B3LYP, a hybrid functional that was fitted to molecules, with a fifth of exact exchange, with spin. DFT starts from a learned potential's guess (PET-MAD or PET-OMat) where that lies near the starting structure, and from the starting structure too where the guess goes far. A few collinear magnetic orders are tried wherever a moment survives, and the relaxation keeps the starting symmetry unless such an order lowers it. All this is at 0 K, for perfectly ordered crystals, without zero-point energy, spin–orbit coupling, a Hubbard U or long-range dispersion forces. Here r²SCAN relaxes each crystal first and searches its magnetic orders. B3LYP then relaxes it again on a coarser k-mesh, and its energy is corrected to the usual mesh by the change that r²SCAN shows between the two. In HSE06, where we tested it, that leaves an error of about 2 meV per atom in an insulator, and up to 20 in a metal. Where both functionals give a crystal no moments and a gap of over 0.15 eV, and r²SCAN shows that the coarser mesh displaces its structure, that is corrected in the same way.", "caveats": ["Holding 4f in the core can leave false steps in formation energy against La and Lu, which keep it in the valence. We haven't measured them in B3LYP. A frozen 4f shell overstates the lanthanides' contraction. In our r²SCAN tests against measured cells, insulators' volumes were typically 2% too large with Pr or Nd and 1 to 2% too small with Dy to Tm, against 0.5% too large with Y, La or Lu.", "Our PAW files hold the 4f electrons of Ho in the core, as those of a trivalent ion, so its 4f moments and levels are left out unless a method treats that shell by name."]}, "notes": ["Ho is calculated as trivalent, with its 4f electrons held in the core, so their moment and levels are left out. Its PAW file is pslibrary's, regenerated by Quantum ESPRESSO 7.5's atomic code with an added f projector that was set by agreement with VASP.", "Holding 4f in the core can leave false steps in formation energy against La and Lu, which keep it in the valence. We haven't measured them in B3LYP. A frozen 4f shell overstates the lanthanides' contraction. In our r²SCAN tests against measured cells, insulators' volumes were typically 2% too large with Pr or Nd and 1 to 2% too small with Dy to Tm, against 0.5% too large with Y, La or Lu.", "B3LYP began from r²SCAN's result, and ran on a coarser k-mesh. Its energy is corrected to the usual mesh by the change that r²SCAN shows between the two, which in a metal leaves it uncertain by 5 to 20 meV per atom."], "structure": {"origin_choice": 2, "cell": {"a": 7.717}, "sites": [["Ho", "8a", 0.125, 0.125, 0.125], ["Pt", "16d", 0.5, 0.5, 0.5]], "relaxed_in": "B3LYP", "starting_structure": "a measured one from the Crystallography Open Database", "before_relaxation": {"space_group": "Fd-3m", "origin_choice": 2, "cell": {"a": 7.586}, "sites": [["Ho", "8a", 0.125, 0.125, 0.125], ["Pt", "16d", 0.5, 0.5, 0.5]]}}, "values": {"volume_Å3_per_atom": 19.15, "density_g_per_cm3": 16.04, "formation_energy_eV_per_atom": -1.263, "band_gap_eV": 0.0, "magnetic_order_without_4f_moments": "none"}, "measured": ["Measured at an unlisted temperature: a = 7.586 Å (Transactions of the Metallurgical Society of AIME 236, 1509, 1966; COD 1537883). The relaxed volume is 5.3% larger."], "notes_on_the_results": {"notes": ["Relaxed HoPt₂: space group Fd-3m, 6 atoms in the primitive cell, 19.15 Å³ per atom, 16.04 g/cm³", "Neighbours: Ho has 12 Pt at 3.20 Å and 4 Ho at 3.34 Å. Pt has 6 Pt at 2.73 Å and 6 Ho at 3.20 Å [icosahedron].", "Formation energy: −1.263 eV per atom, from hcp Ho (space group P6_3/mmc, with weak antiferromagnetic 5d moments in B3LYP) and fcc Pt (space group Fm-3m, ferromagnetic in the lowest state that our search found in B3LYP, unlike the real metal).", "Magnetism: no moments. Ho's 4f moment is left out, since its 4f electrons are held in the core. No lower state with moments came from a search in r²SCAN, or from a start with high spins in B3LYP.", "r²SCAN had relaxed the crystal to 18.39 Å³ per atom.", "Band gap (B3LYP): none, so it is a metal."]}, "run_times": {"this_calculation": ["The learned potential PET-OMat, first guess at the structure, which DFT may not use (6 atoms): 7 s on 4 vCPUs (AMD EPYC).", "Our DFT code, r²SCAN single point, 11 runs (6 atoms): from 3 s (5×5×5 k-mesh) to 9 s (7×7×7 k-mesh, spin-polarised, light settings) on 4 vCPUs (Intel Xeon), summing to 66 s.", "Our DFT code, r²SCAN single point, 3 runs (12 atoms, spin-polarised, light settings): from 6 s to 19 s (both of those: 256 k-points) on 16 vCPUs, summing to 43 s.", "Our DFT code, r²SCAN relaxation (6 atoms, 7×7×7 k-mesh, 4 steps): 8 s on 4 vCPUs (Intel Xeon).", "Our DFT code, B3LYP single point, 3 runs (6 atoms, 5×5×5 k-mesh): from 14 s to 72 s (spin-polarised) on 16 vCPUs (AMD EPYC), summing to 2.5 min.", "Our DFT code, B3LYP relaxation (6 atoms, 5×5×5 k-mesh, 5 steps): 79 s on 16 vCPUs (AMD EPYC).", "Together these used 78 vCPU-minutes."]}}